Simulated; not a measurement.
{"formula": "CrThO4(IO3)2", "space_group": "P2_12_12_1", "property": "spin–orbit splittings at the band edges", "method": {"name": "r²SCAN with spin–orbit coupling", "program": "dft", "known_error": "In our tests on 11 semiconductors with no atom heavier than tellurium, r²SCAN's split-off energies were typically 5% under the measured ones (in Carrier and Wei, arXiv:cond-mat/0403409), while its gaps are usually too narrow, and its spin splittings have had only one test against measurement (Sakano et al., arXiv:1205.3005)."}, "notes": ["The bands, and so the gap, were made self-consistent with spin–orbit coupling, with no atom moved.", "Coordinates of k are in the reciprocal axes of the conventional cell.", "The remaining notes are on the crystal's structure and ground state.", "In a chromate or an alkali metal's vanadate, the gap in r²SCAN can be too wide, as four were by 15 to 23% in our tests."], "structure": {"cell": {"a": 7.5, "b": 9.347, "c": 11.989}, "sites": [["Cr", "4a", 0.1906, 0.053, 0.1978], ["Th", "4a", 0.2174, 0.5221, 0.6747], ["I", "4a", 0.1482, 0.7605, 0.9553], ["I", "4a", 0.2178, 0.232, 0.9184], ["O", "4a", 0.0121, 0.6758, 0.5744], ["O", "4a", 0.0062, 0.9757, 0.245], ["O", "4a", 0.068, 0.3515, 0.5517], ["O", "4a", 0.0813, 0.6512, 0.0724], ["O", "4a", 0.1191, 0.634, 0.8407], ["O", "4a", 0.1449, 0.974, 0.7874], ["O", "4a", 0.1579, 0.2251, 0.1835], ["O", "4a", 0.178, 0.3942, 0.9957], ["O", "4a", 0.2171, 0.3095, 0.7808], ["O", "4a", 0.2411, 0.9893, 0.0763]], "relaxed_in": "r²SCAN", "starting_structure": "a calculated one from the Materials Project"}, "values": {"r²SCAN_gap_without_the_coupling_eV": 2.95, "r²SCAN_gap_with_the_coupling_eV": 2.93, "valence_top_at": "near k = (0, 0, 0.42)", "conduction_bottom_at": "zone-boundary point k = (0.5, 0, 0)", "valence_spin_splitting_meV": 1, "conduction_spin_splitting_meV": 0, "conduction_spin_splitting_coefficient_α_eV_Å": "under 0.05"}, "ground_state": {"method": "r²SCAN", "program": "dft", "energy_above_hull_meV_per_atom": 0, "magnetic_order": "none"}, "notes_on_the_results": {"notes": ["Without the coupling, neither edge is a threefold level that lies clear of the other bands, so no split-off energy is given.", "Spins at the valence edge: the band's two branches lie 1.0 meV apart. The edge lies 0.044 Å⁻¹ from the zone-boundary point k = (0, 0, 0.5), where time reversal makes them meet, and 5.0 meV higher than the band there. That is more than the splitting, so the edge has been moved by something else, and no linear coefficient describes it.", "Spins at the conduction edge: the band's two branches lie within 1 meV of each other. Near the zone-boundary point k = (0.5, 0, 0) they have no splitting that is linear in k, or one with a coefficient under 0.05 eV Å."]}, "run_times": {"this_property": ["r²SCAN+SOC single point with band energies (56 atoms, 12 k-points, with a search for the band edges over many further k-points): 5.8 min on 16 vCPUs (AMD EPYC)."]}}